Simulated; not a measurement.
{"formula": "BiAs3Se6", "space_group": "P2_1/m", "property": "refractive index and optical absorption", "method": {"name": "r²SCAN+rVV10 by independent particles, moved to HSE06's gap, without excitons, local fields, phonons or spin–orbit coupling", "program": "dft", "known_error": "In our tests on 54 crystals with direct gaps over 1.2 eV, it missed the refractive index measured below the gap by 3% on average, while Abbe numbers were about a quarter too high, and absorption near the edge was often only half the measured."}, "notes": ["Local fields would lower the index and the absorption most for light polarised perpendicular to its chains. If p, d or f levels of Bi form a band edge, spin–orbit coupling mixes them, which can brighten a weak or forbidden transition, though not one that parity forbids, and can shrink the spread between polarisations.", "The onsets share the error of HSE06's gap. In our tests on 150 semiconductors to which it gave 1 to 4 eV, HSE06 missed the measured gap by 0.3 eV on average, and was up to about 1 eV too narrow in ionic ones.", "Coordinates of k are in the reciprocal axes of the conventional cell.", "The remaining notes are on the crystal's structure and ground state.", "With spin–orbit coupling a gap in r²SCAN+rVV10 is usually too narrow, so it needn't be nearer the real one than the gap without."], "caution": "Some of these results are doubtful; see the notes after them.", "structure": {"cell": {"a": 11.719, "b": 3.839, "c": 12.047, "beta": 108.46}, "sites": [["Bi", "2e", 0.1729, 0.25, 0.5016], ["As", "2e", 0.3637, 0.25, 0.9472], ["As", "2e", 0.5997, 0.25, 0.6326], ["As", "2e", 0.9162, 0.25, 0.1572], ["Se", "2e", 0.1398, 0.25, 0.9868], ["Se", "2e", 0.2478, 0.25, 0.2969], ["Se", "2e", 0.5604, 0.25, 0.8958], ["Se", "2e", 0.6031, 0.25, 0.4345], ["Se", "2e", 0.7398, 0.25, 0.2204], ["Se", "2e", 0.9836, 0.25, 0.6299]], "relaxed_in": "r²SCAN+rVV10", "starting_structure": "a calculated one from the Alexandria database"}, "values": {"refractive_index_at_long_wavelengths": 4.01, "electronic_permittivity": 16.1, "refractive_index_at_589_nm": 5.05, "refractive_index_at_589_nm_by_polarisation": {"along c": 4.14, "perpendicular to the bc plane": 5.27, "along b": 5.64}, "birefringence_at_long_wavelengths": 0.718, "birefringence_at_589_nm": 1.504, "abbe_number": null, "onset_of_direct_absorption_at_1_per_μm_eV": 1.23, "onset_above_band_gap_eV": 0.22, "onset_of_direct_absorption_at_10_per_μm_eV": 1.71, "direct_absorption_at_589_nm_per_μm": 27, "efficiency_of_an_ideal_solar_cell_0.5_μm_thick_by_direct_absorption_percent": 25.1}, "ground_state": {"method": "r²SCAN+rVV10", "program": "dft", "energy_above_hull_meV_per_atom": 34, "magnetic_order": "none"}, "notes_on_the_results": {"notes": ["Every transition is moved up by 0.30 eV, which makes the least direct gap 1.18 eV, as in HSE06. The band gap in HSE06 is 1.00 eV, and without phonons nothing is absorbed between the two.", "The transition across r²SCAN+rVV10's least direct gap, at a point near k = (0, 0, 0.33), is weak: its Kane energy 2|p|²/m is 0.92 eV, as a mean over polarisations. The first transition at that point whose mean Kane energy is 1 eV or more lies 0.51 eV higher.", "Some polarisation reaches 1 per μm at 1.18 eV, and at 1.43 eV all of them do, a spread of 0.26 eV. The first polarisation lies along a and the last along b, 90° apart.", "Up to 8 eV, the mean ε₂, smoothed by 0.1 eV, has a peak of 27 at 3.1 eV.", "Light of 589 nm lies above the direct gap, so the index there is the real part of a complex one, which we haven't tested and which can change fast with the wavelength. The mean index doesn't rise from 656 nm to 486, where it is 5.07 and 4.89, so it has no Abbe number.", "Sunlight (AM1.5G) offers 48.0 mA/cm² above the band gap of 1.00 eV, of which a film 500 nm thick on a mirror, with no reflection at its front, absorbs 38.5 by direct transitions. With only the radiative loss of a perfect absorber with that gap, a film's efficiency would be 25.1%.", "Spin–orbit coupling, which is left out, narrows the least direct gap by 0.16 eV, and may move the onsets by as much.", "The remaining notes are on the crystal's structure and ground state.", "The ground state's band edges weren't searched for again with spin–orbit coupling, so its gap with that may be too wide.", "Spin–orbit coupling narrows the gap in r²SCAN+rVV10 little, if at all. In our tests on such compounds of Pb, Bi or Po, that gap was typically 20 to 30% narrower than HSE06's, which may itself be too wide."]}, "run_times": {"this_property": ["HSE06 single point with band energies (20 atoms, 36 k-points, bands at 7 k-points): 40 s on 32 vCPUs (AMD EPYC).", "r²SCAN+rVV10 single point with independent-particle optics (20 atoms, 81 k-points, 249 bands, k·p interpolation between the k-points): 66 s on 16 vCPUs (AMD EPYC).", "r²SCAN+rVV10 single point with independent-particle optics (20 atoms, 81 k-points, 1 k-point for the optics, 31 empty bands): 37 s on 16 vCPUs (AMD EPYC).", "Together these used 49 vCPU-minutes."]}}